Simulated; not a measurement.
{"formula": "Be", "space_group": "P6_3/mmc", "property": "relaxed structure and ground state", "method": {"name": "vdW-DF2", "program": "VASP 6.6.1", "in_general": "The crystal is relaxed with density functional theory in VASP, a plane-wave PAW code, using vdW-DF2, a nonlocal van der Waals functional, with spin. DFT starts from a learned potential's guess (PET-MAD or PET-OMat) where that lies near the starting structure, and from the starting structure too where the guess goes far. A few collinear magnetic orders are tried wherever a moment survives, and the relaxation keeps the starting symmetry unless such an order lowers it. All this is at 0 K, for perfectly ordered crystals, without zero-point energy, spin–orbit coupling or a Hubbard U. VASP gives the energies, forces and stresses, and our own optimiser moves the atoms and the cell, with the stress corrected for the finite cutoff."}, "structure": {"cell": {"a": 2.253, "c": 3.539}, "sites": [["Be", "2c", "1/3", "2/3", 0.25]], "relaxed_in": "vdW-DF2", "starting_structure": "a measured one from the Crystallography Open Database", "before_relaxation": {"space_group": "P6_3/mmc", "cell": {"a": 2.285, "c": 3.584}, "sites": [["Be", "2c", "1/3", "2/3", 0.25]]}}, "values": {"volume_Å3_per_atom": 7.78, "density_g_per_cm3": 1.92, "formation_energy_eV_per_atom": -0.002, "band_gap_eV": 0.0, "magnetic_order": "none"}, "measured": ["Measured at an unlisted temperature: a = 2.285 Å and c = 3.584 Å (Acta Crystallographica, Section B 40, 169, 1984; COD 9017314). The relaxed volume is 4.0% smaller."], "notes_on_the_results": {"notes": ["Relaxed Be: space group P6_3/mmc, 2 atoms in the primitive cell, 7.78 Å³ per atom, 1.92 g/cm³", "Neighbours: Be has 12 Be (6 at 2.20 and 6 at 2.25 Å) [anticuboctahedron].", "Formation energy: −0.002 eV per atom, from hcp Be (space group P6_3/mmc).", "Magnetism: no moments survive from a start with parallel spins.", "Band gap (vdW-DF2): none, so it is a metal. Its electrons could fill whole bands, but these overlap the next by at least 1.89 eV. The density of states at the Fermi level, averaged over about 0.1 eV, is 0.06 per eV per atom."]}, "run_times": {"this_calculation": ["VASP, vdW-DF2 single point (2 atoms, 320 k-points, spin-polarised, light settings): 8 s on 16 vCPUs (AMD EPYC).", "The learned potential PET-OMat, finite-difference Hessian to precondition DFT's relaxation, 2 runs (2 atoms): 7 to 10 s each on 4 vCPUs (Intel Xeon).", "VASP, vdW-DF2 relaxation, 2 runs (2 atoms): 32 s (7,935 k-points, 3 steps) and 78 s (3,179 k-points, 5 steps) on 16 vCPUs (Intel Xeon).", "VASP, vdW-DF2 single point with band energies (2 atoms, 3,179 k-points, bands at 472 k-points): 13 s on 16 vCPUs (Intel Xeon).", "Together these used 36 vCPU-minutes."]}}